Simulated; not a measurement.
{"formula": "SmCuTeS", "space_group": "Pbca", "property": "Bader charges", "method": {"name": "r²SCAN, with Bader's analysis of the density", "program": "our DFT code", "known_error": "In our tests on ten compounds of lanthanides with 4f in the core, our DFT code's charge on the lanthanide was 0.03 to 0.08 e higher than VASP's, and no other element's differed by more."}, "notes": ["A Bader charge is not an oxidation state: in a salt it's usually smaller, and in an alloy it also counts how the atoms share the space.", "Our own script averages the atoms' charges, and gives any maximum of the density on a bond between two like atoms of a non-metal or metalloid to those atoms.", "The values leave out spin–orbit coupling.", "The remaining notes are on the crystal's structure and ground state.", "Sm is calculated as trivalent, with its 4f electrons held in the core, so their moment and levels are left out. Its PAW file is pslibrary's, regenerated with an added f projector that was set by agreement with VASP.", "Sm's empty 4f level may really lie below the conduction band, and narrow the gap.", "The ground state's band edges weren't searched for again with spin–orbit coupling, so its gap with that may be too wide. The ground state's two gaps alone don't show whether spin–orbit coupling has inverted the bands.", "r²SCAN puts Cu's and Ag's filled d levels too high, so such a compound's gap is typically 0.6 to 1.1 eV too narrow, and can close.", "With spin–orbit coupling a gap in r²SCAN is usually too narrow, unless the bands are inverted, so it needn't be nearer the real one than the gap without.", "The ground state's values with spin–orbit coupling are our DFT code's without it, plus the changes that VASP finds in r²SCAN, since our DFT code can't add it with our PAW files that hold 4f electrons in the core."], "caution": "The crystal's structure or ground state is in some doubt; see the notes after the results.", "values": {"mean_charges_e": {"Sm": 1.86, "Cu": 0.2, "Te": -0.8, "S": -1.27}, "mean_basin_volumes_Å3": {"Sm": 18.4, "Cu": 14.8, "Te": 32.8, "S": 25.0}}, "structure": {"cell": {"a": 7.576, "b": 12.706, "c": 7.554}, "sites": [["Sm", "8c", 0.2408, 0.0678, 0.0226], ["Cu", "8c", 0.0698, 0.2076, 0.6634], ["Te", "8c", 0.2253, 0.6956, 0.3865], ["S", "8c", 0.0023, 0.0382, 0.7401]], "relaxed_in": "r²SCAN", "starting_structure": "a measured one from the Crystallography Open Database"}, "ground_state": {"method": "r²SCAN", "program": "our DFT code", "energy_above_hull_meV_per_atom": 0, "magnetic_order_without_4f_moments": "none"}, "notes_on_the_results": {"notes": ["The remaining notes are on the crystal's structure and ground state.", "Learned potentials relaxed some other structures of this formula and put them higher, and DFT didn't calculate them, so one may still be lower."]}, "run_times": {"this_property": ["Our DFT code, r²SCAN single point with Bader charges (32 atoms, 75 k-points): 46 s on 16 vCPUs (AMD EPYC)."]}}